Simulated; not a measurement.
{"formula": "Y5Tl3", "space_group": "P6_3/mcm", "property": "electric field gradients and quadrupole couplings", "method": {"name": "r²SCAN", "program": "dft", "known_error": "In our tests on 74 crystals, 83 quadrupole couplings of various elements lay typically 10% from the measured ones, and within 25% four times in five, though small ones can be far off."}, "notes": ["The gradients are for atoms at rest. Vzz is the tensor's principal value of largest size. A site's number counts its element's sites in the structure's order.", "Spin–orbit coupling is left out, which can move the gradients at and beside Tl. In our tests it moved some heavy elements' by next to nothing, and Bi's in Bi₂Se₃ by over half.", "We haven't compared a gradient at Tl with measurement, so the known error doesn't cover it."], "caution": "Some of these results are doubtful; see the notes after them.", "structure": {"cell": {"a": 9.002, "c": 6.68}, "sites": [["Y", "4d", "1/3", "2/3", 0], ["Y", "6g", 0.2385, 0, 0.25], ["Tl", "6g", 0.5985, 0, 0.25]], "relaxed_in": "r²SCAN", "starting_structure": "a calculated one from the Materials Project"}, "values": {"sites": {"Y1": {"Vzz_1e21_V_per_m2": -2.78, "asymmetry": 0.0}, "Y2": {"Vzz_1e21_V_per_m2": -5.76, "asymmetry": 0.24}, "Tl": {"Vzz_1e21_V_per_m2": 39.6, "asymmetry": 0.11, "Vzz_axis": "along c"}}}, "ground_state": {"method": "r²SCAN", "program": "dft", "energy_above_hull_meV_per_atom": 10, "magnetic_order": "none"}, "notes_on_the_results": {"notes": ["By Löwdin's projections, Tl's p orbital along the axis of Vzz holds 0.77 electrons, and the two across it 1.00 each on average. These counts move charge from anions to cations, so they compare only between sites with like neighbours, and to about 0.03 electron. In our tests such counts followed large changes of a gradient, but not always those of about 10%.", "At Y1 and Y2, a coarser mesh of k-points may change the gradient by up to a quarter, or by 0.04 × 10²¹ V/m² where it is small.", "The remaining notes are on the crystal's structure and ground state.", "Learned potentials relaxed some other structures of this formula and put them higher, and DFT didn't calculate them, so one may still be lower."]}, "run_times": {"this_property": ["r²SCAN single point with electric field gradients, 2 runs (16 atoms): 11 s (288 k-points) and 14 s (490 k-points) on 16 vCPUs (AMD EPYC).", "r²SCAN single point (16 atoms, 288 k-points): 16 s on 16 vCPUs (AMD EPYC).", "Together these used 11 vCPU-minutes."]}}